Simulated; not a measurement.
{"formula": "ErAuSn", "space_group": "F-43m", "property": "lattice thermal conductivity", "of": {"temperature_K": 300}, "method": {"name": "the phonons' Boltzmann equation with three-phonon, four-phonon and isotope scattering, and wave-like tunnelling between branches, on forces from r²SCAN", "program": "Our DFT code, phono3py 4.13 and FourPhonon 1.3, with our own scripts for the force constants", "known_error": "In our test of r²SCAN near 300 K on 44 crystals that are bonded in three dimensions, it lay typically 13% above single crystals' measured values and 50% above polycrystals', and one in ten was off by a factor of 2."}, "notes": ["The conductivity is a mean over directions, for the perfect lattice as it is at 0 K, whether or not that survives to this temperature.", "The force constants were fitted to the forces in 78 randomly displaced supercells, without the long-range forces of Born charges, for which the crystal's gap in r²SCAN is too narrow.", "The strongest bonds set the cubic forces' share, which says little of a loosely held atom.", "The carriers' medians are weighted by the heat that each mode carries, and that of the free path needn't be the product of the other two. These medians follow whichever modes still carry the heat, so more scattering can raise them.", "Branches are counted from the lowest at each wavevector.", "The phonons' mesh has 4,913 wavevectors, and a listed mode's share of the heat is that of all its equivalent wavevectors together. The modes nearest Γ also stand for the longer waves that the mesh misses, so their shares, and those of the lowest frequencies, depend on the mesh.", "Tunnelling between branches is in the conductivity, and is left out of the shares of the heat and of the medians.", "The grains' walls are taken to scatter every phonon.", "The 4f levels of Er, which scatter phonons and hold heat in a real crystal, are left out.", "Wavevectors q are in the reciprocal axes of the conventional cell.", "Our tests of these vibrations against measurement had no crystal with a partly filled 4f shell in the core.", "The values leave out spin–orbit coupling.", "The remaining notes are on the crystal's structure and ground state.", "Er is calculated as trivalent, with its 4f electrons held in the core, so their moment and levels are left out. Its PAW file is pslibrary's, regenerated with an added f projector that was set by agreement with VASP.", "In an intermetallic compound, boride, carbide or silicide of a transition metal, the gap in r²SCAN can be too wide as well as too narrow.", "With spin–orbit coupling a gap in r²SCAN is usually too narrow, so it needn't be nearer the real one than the gap without.", "The ground state's values with spin–orbit coupling are our DFT code's without it, plus the changes that VASP finds in r²SCAN, since our DFT code can't add it with our PAW files that hold 4f electrons in the core."], "structure": {"cell": {"a": 6.639}, "sites": [["Er", "4a", 0, 0, 0], ["Au", "4c", 0.25, 0.25, 0.25], ["Sn", "4b", 0.5, 0.5, 0.5]], "relaxed_in": "r²SCAN", "starting_structure": "a measured one from the Crystallography Open Database"}, "values": {"conductivity_W_per_m_K": 7.5, "isotopically_pure_conductivity_W_per_m_K": 7.6, "conductivity_in_100_nm_grains_W_per_m_K": 4.2, "frequency_below_which_heat_is_carried_in_100_nm_grains_cm-1": {"50%": 62, "90%": 123}, "percent_of_heat_by_the_lowest_three_branches_in_100_nm_grains": 68, "lattice_thermal_diffusivity_mm2_per_s": 4.5, "isochoric_heat_capacity_MJ_per_m3_K": 1.66, "heat_carriers": {"median_free_path_nm": 49, "median_speed_km_per_s": 1.9, "median_lifetime_ps": 25, "percent_of_heat_capacity_that_carries_half_the_heat": 1.6}, "frequency_below_which_heat_is_carried_cm-1": {"50%": 45, "90%": 115}, "percent_of_heat_by_frequency_cm-1": {"0 to 20": 22, "20 to 40": 23, "40 to 60": 20, "60 to 80": 14, "80 to 100": 3, "100 to 120": 11, "120 to 140": 5, "over 140": 2}, "percent_of_heat_by_branch": {"1": 27, "2": 23, "3": 31, "4": 6, "5": 5, "6": 6, "7 to 9": 2}, "modes_that_carry_the_most_heat": [{"branch": 2, "at": "q = (1/17, 1/17, 1/17)", "equivalent_wavevectors": 8, "frequency_cm-1": 10, "speed_km_per_s": 2.0, "lifetime_ps": 490, "percent_of_heat": 4.2}, {"branch": 1, "at": "q = (1/17, 1/17, 1/17)", "equivalent_wavevectors": 8, "frequency_cm-1": 10, "speed_km_per_s": 2.0, "lifetime_ps": 490, "percent_of_heat": 4.2}, {"branch": 3, "at": "q = (2/17, 0, 0)", "equivalent_wavevectors": 6, "frequency_cm-1": 21, "speed_km_per_s": 3.6, "lifetime_ps": 200, "percent_of_heat": 4.1}, {"branch": 3, "at": "q = (1/17, 1/17, 1/17)", "equivalent_wavevectors": 8, "frequency_cm-1": 20, "speed_km_per_s": 3.8, "lifetime_ps": 120, "percent_of_heat": 3.8}, {"branch": 3, "at": "q = (3/17, 1/17, 1/17)", "equivalent_wavevectors": 24, "frequency_cm-1": 36, "speed_km_per_s": 3.5, "lifetime_ps": 53, "percent_of_heat": 3.2}, {"branch": 1, "at": "q = (2/17, 2/17, 0)", "equivalent_wavevectors": 12, "frequency_cm-1": 16, "speed_km_per_s": 1.9, "lifetime_ps": 260, "percent_of_heat": 2.3}, {"branch": 1, "at": "q = (2/17, 0, 0)", "equivalent_wavevectors": 6, "frequency_cm-1": 13, "speed_km_per_s": 2.1, "lifetime_ps": 310, "percent_of_heat": 2.2}, {"branch": 2, "at": "q = (2/17, 0, 0)", "equivalent_wavevectors": 6, "frequency_cm-1": 13, "speed_km_per_s": 2.1, "lifetime_ps": 310, "percent_of_heat": 2.2}], "heat_capacity_weighted_anharmonic_linewidth_percent_of_frequency": 0.68, "cubic_forces_at_classical_thermal_displacements_percent_of_harmonic": 16, "four_phonon_percent_of_heat_carrying_phonons_scattering": 7, "tunnelling_percent_of_conductivity": 1}, "ground_state": {"method": "r²SCAN", "program": "our DFT code", "energy_above_hull_meV_per_atom": 0, "magnetic_order_without_4f_moments": "none"}, "notes_on_the_results": {"notes": ["The conductivity would be 7% higher without four-phonon scattering, and unchanged in the relaxation-time approximation.", "Our own correction for the longest sound waves, which phono3py's mesh samples poorly, gives 10% of the conductivity.", "By the fitted force constants, the lowest optical mode at Γ is 131 cm⁻¹, with 52% of its kinetic energy on Er and 48% on Au; and the lowest mode of the waves that double the cell, at L, is 57 cm⁻¹, moving the atoms mostly across the wavevector, with 59% of its kinetic energy on Au, 30% on Er and 11% on Sn. A mode can be low because its atoms are heavy, so these shares needn't show which atom is held most loosely.", "A separate calculation of its harmonic spectrum, by frozen waves, found no imaginary mode at its own wavevectors."]}, "run_times": {"this_property": ["Drawing of randomly displaced supercells: 1 s on 4 vCPUs (AMD EPYC).", "Our DFT code, r²SCAN single point, 76 runs: from 11 s (18 atoms, 48 k-points) to 54 s (30 atoms, 80 k-points) on 16 vCPUs (AMD EPYC), summing to 29 min.", "Our DFT code, r²SCAN single point, 6 runs (18 atoms, 36 k-points): 29 to 36 s each on 4 vCPUs (AMD EPYC), summing to 3.3 min.", "phono3py and FourPhonon, phonon Boltzmann transport with three-phonon scattering and randomly sampled four-phonon processes, after a fit of force constants to given forces (3 atoms, 4,913 three-phonon q-points): 85 s on 16 vCPUs (AMD EPYC).", "Together these used 8.2 vCPU-hours."]}}